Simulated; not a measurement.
{"series": "Guests in place of Ni at the Σ5 (310)[001] symmetric tilt boundary of NiAl (CsCl type)", "what_changes": "the guest", "about": "These values are gathered from the members' own records, and the series may have further members that aren't given here. A pair of members is compared in the methods that have both. The methods disagree on it if two put it in opposite orders, each by more than any stated margin, and it's otherwise too close to tell if one is within that margin. Signs are counted likewise. A percentage is null where the mean size is within the margin. Agreement between methods doesn't show that they're right.", "quantities": [{"quantity": "segregation energy, in eV: the guest's lowest form at the boundary less its lowest in the bulk, so negative where it's bound", "methods_and_checks": [{"for": ["Mg in place of Ni", "Al in place of Ni", "Si in place of Ni", "P in place of Ni", "S in place of Ni", "Cl in place of Ni", "Ti in place of Ni", "Cu in place of Ni", "Zn in place of Ni", "Zr in place of Ni", "Ru in place of Ni", "Ag in place of Ni", "Sn in place of Ni"], "about": "r²SCAN relaxations, from a learned potential's search, with the other methods as single points on those structures, scaled to their own lattices. They're at 0 K, with one guest in a small periodic cell. A guest is kept to its named sort of site, in the bulk too, though it may prefer another. In our tests on 6 cases in conducting compounds, twice the area moved the lowest segregation energy by 0.03 eV on average (3% of the mean size, and at most 0.05 eV), and the change in the work of separation by 0.02 eV on average (2% of the mean size, and at most 0.03 eV). Harder searches on other potentials found a form over 0.05 eV lower, in the bulk or at the boundary, in 1 of 20 random cases, and on the faces in 1 of 20. The wider cells were of NiAl, RuAl and TiN, the searches were in those, ZrN and TaN, and neither had a silicide or an antisite. Too few measurements could be compared to pass or fail our segregation energies in conducting compounds. Against the only one, a loosely measured free energy in NiAl, r²SCAN bound the guest too strongly, by 438% of the measured size."}, {"for": ["Mn in place of Ni", "Co in place of Ni"], "about": "r²SCAN relaxations, from a learned potential's search, with the other methods as single points on those structures, scaled to their own lattices. They're at 0 K, with one guest in a small periodic cell. A guest is kept to its named sort of site, in the bulk too, though it may prefer another. In our tests on 6 cases in conducting compounds, twice the area moved the lowest segregation energy by 0.03 eV on average (3% of the mean size, and at most 0.05 eV), and the change in the work of separation by 0.02 eV on average (2% of the mean size, and at most 0.03 eV). Harder searches on other potentials found a form over 0.05 eV lower, in the bulk or at the boundary, in 1 of 20 random cases, and on the faces in 1 of 20. The wider cells were of NiAl, RuAl and TiN, the searches were in those, ZrN and TaN, and neither had a silicide or an antisite. Too few measurements could be compared to pass or fail our segregation energies in conducting compounds. Against the only one, a loosely measured free energy in NiAl, r²SCAN bound the guest too strongly, by 438% of the measured size."}, {"for": ["Mo in place of Ni", "Ta in place of Ni", "W in place of Ni"], "about": "r²SCAN relaxations, from a learned potential's search, with the other methods as single points on those structures, scaled to their own lattices. They're at 0 K, with one guest in a small periodic cell. A guest is kept to its named sort of site, in the bulk too, though it may prefer another. In our tests on 6 cases in conducting compounds, twice the area moved the lowest segregation energy by 0.03 eV on average (3% of the mean size, and at most 0.05 eV), and the change in the work of separation by 0.02 eV on average (2% of the mean size, and at most 0.03 eV). Harder searches on other potentials found a form over 0.05 eV lower, in the bulk or at the boundary, in 1 of 20 random cases, and on the faces in 1 of 20. The wider cells were of NiAl, RuAl and TiN, the searches were in those, ZrN and TaN, and neither had a silicide or an antisite. The perfect crystal's energy, from which a segregation energy counts, is corrected to a cell of 432 sites, by r²SCAN's change there, in every method. Too few measurements could be compared to pass or fail our segregation energies in conducting compounds. Against the only one, a loosely measured free energy in NiAl, r²SCAN bound the guest too strongly, by 438% of the measured size."}], "members": [{"member": "Mg in place of Ni", "r²SCAN": -1.13, "PBEsol": -1.16, "RPBE": -1.07}, {"member": "Al in place of Ni", "r²SCAN": -0.93, "PBEsol": -1.0, "RPBE": -0.88}, {"member": "Si in place of Ni", "r²SCAN": -1.57, "PBEsol": -1.48, "RPBE": -1.38}, {"member": "P in place of Ni", "r²SCAN": -2.16, "PBEsol": -1.93, "RPBE": -1.79}, {"member": "S in place of Ni", "r²SCAN": -1.99, "PBEsol": -1.69, "RPBE": -1.54}, {"member": "Cl in place of Ni", "r²SCAN": -2.0, "PBEsol": -1.73, "RPBE": -1.64}, {"member": "Ti in place of Ni", "r²SCAN": -1.66, "PBEsol": -1.54, "RPBE": -1.42}, {"member": "Mn in place of Ni", "r²SCAN": -0.69, "PBEsol": -0.43, "RPBE": -0.5}, {"member": "Co in place of Ni", "r²SCAN": -0.02, "PBEsol": 0.02, "RPBE": 0.02}, {"member": "Cu in place of Ni", "r²SCAN": -0.26, "PBEsol": -0.26, "RPBE": -0.25}, {"member": "Zn in place of Ni", "r²SCAN": -0.64, "PBEsol": -0.63, "RPBE": -0.62}, {"member": "Zr in place of Ni", "r²SCAN": -2.67, "PBEsol": -2.46, "RPBE": -2.26}, {"member": "Mo in place of Ni", "r²SCAN": -1.14, "PBEsol": -1.05, "RPBE": -0.9}, {"member": "Ru in place of Ni", "r²SCAN": -0.4, "PBEsol": -0.36, "RPBE": -0.3}, {"member": "Ag in place of Ni", "r²SCAN": -0.82, "PBEsol": -0.73, "RPBE": -0.71}, {"member": "Sn in place of Ni", "r²SCAN": -1.82, "PBEsol": -1.79, "RPBE": -1.67}, {"member": "Ta in place of Ni", "r²SCAN": -2.13, "PBEsol": -1.92, "RPBE": -1.73}, {"member": "W in place of Ni", "r²SCAN": -1.34, "PBEsol": -1.22, "RPBE": -1.05}], "agreement": {"margin": 0.05, "PBEsol against r²SCAN": {"on_each_member's_sign": {"agree": 17, "disagree": 0, "too_close_to_tell": 1}, "on_each_pair's_order": {"agree": 146, "disagree": 2, "too_close_to_tell": 5}, "mean_difference": 0.112, "mean_absolute_difference_as_percent_of_the_mean_size": 9.5, "mean_absolute_difference_in_changes_between_members_as_percent_of_their_mean_size": 14.7}, "RPBE against r²SCAN": {"on_each_member's_sign": {"agree": 17, "disagree": 0, "too_close_to_tell": 1}, "on_each_pair's_order": {"agree": 143, "disagree": 1, "too_close_to_tell": 9}, "mean_difference": 0.204, "mean_absolute_difference_as_percent_of_the_mean_size": 15.7, "mean_absolute_difference_in_changes_between_members_as_percent_of_their_mean_size": 19.6}}}, {"quantity": "change in the ideal work of separation, in eV for each guest, when the boundary is parted into two free faces, with the guest in its lowest form on or just under either face", "methods_and_checks": [{"for": ["Mg in place of Ni", "Al in place of Ni", "Si in place of Ni", "P in place of Ni", "S in place of Ni", "Cl in place of Ni", "Ti in place of Ni", "Cu in place of Ni", "Zn in place of Ni", "Zr in place of Ni", "Mo in place of Ni", "Ru in place of Ni", "Ag in place of Ni", "Sn in place of Ni", "Ta in place of Ni", "W in place of Ni"], "about": "r²SCAN relaxations, from a learned potential's search, with the other methods as single points on those structures, scaled to their own lattices. They're at 0 K, with one guest in a small periodic cell. A guest is kept to its named sort of site, in the bulk too, though it may prefer another. In our tests on 6 cases in conducting compounds, twice the area moved the lowest segregation energy by 0.03 eV on average (3% of the mean size, and at most 0.05 eV), and the change in the work of separation by 0.02 eV on average (2% of the mean size, and at most 0.03 eV). Harder searches on other potentials found a form over 0.05 eV lower, in the bulk or at the boundary, in 1 of 20 random cases, and on the faces in 1 of 20. The wider cells were of NiAl, RuAl and TiN, the searches were in those, ZrN and TaN, and neither had a silicide or an antisite. Too few measurements could be compared to pass or fail our changes to cohesion in conducting compounds. r²SCAN had the right sign for 0 of 2 guests that mechanical tests find to strengthen NiAl's boundaries, or for 2 of 2 with the guest left where the cut finds it. No other compound was checked."}, {"for": ["Mn in place of Ni", "Co in place of Ni"], "about": "r²SCAN relaxations, from a learned potential's search, with the other methods as single points on those structures, scaled to their own lattices. They're at 0 K, with one guest in a small periodic cell. A guest is kept to its named sort of site, in the bulk too, though it may prefer another. In our tests on 6 cases in conducting compounds, twice the area moved the lowest segregation energy by 0.03 eV on average (3% of the mean size, and at most 0.05 eV), and the change in the work of separation by 0.02 eV on average (2% of the mean size, and at most 0.03 eV). Harder searches on other potentials found a form over 0.05 eV lower, in the bulk or at the boundary, in 1 of 20 random cases, and on the faces in 1 of 20. The wider cells were of NiAl, RuAl and TiN, the searches were in those, ZrN and TaN, and neither had a silicide or an antisite. Too few measurements could be compared to pass or fail our changes to cohesion in conducting compounds. r²SCAN had the right sign for 0 of 2 guests that mechanical tests find to strengthen NiAl's boundaries, or for 2 of 2 with the guest left where the cut finds it. No other compound was checked."}], "members": [{"member": "Mg in place of Ni", "note": "In r²SCAN, on the faces, the cell without the guest is magnetic, which may be an artefact.", "r²SCAN": -1.73, "PBEsol": -1.76, "RPBE": -1.39}, {"member": "Al in place of Ni", "note": "In r²SCAN, on the faces, the cell without the guest is magnetic, which may be an artefact.", "r²SCAN": -1.21, "PBEsol": -1.17, "RPBE": -0.95}, {"member": "Si in place of Ni", "note": "In r²SCAN, on the faces, the cell without the guest is magnetic, which may be an artefact.", "r²SCAN": -1.17, "PBEsol": -1.1, "RPBE": -0.94}, {"member": "P in place of Ni", "note": "In r²SCAN, on the faces, the cell without the guest is magnetic, which may be an artefact.", "r²SCAN": -1.41, "PBEsol": -1.33, "RPBE": -1.22}, {"member": "S in place of Ni", "note": "In r²SCAN, on the faces, the cell without the guest is magnetic, which may be an artefact.", "r²SCAN": -2.68, "PBEsol": -2.5, "RPBE": -2.54}, {"member": "Cl in place of Ni", "note": "In r²SCAN, on the faces, the cell without the guest is magnetic, which may be an artefact.", "r²SCAN": -4.21, "PBEsol": -3.85, "RPBE": -3.85}, {"member": "Ti in place of Ni", "note": "In r²SCAN, on the faces, the cell without the guest is magnetic, which may be an artefact.", "r²SCAN": -0.15, "PBEsol": -0.05, "RPBE": 0.11}, {"member": "Mn in place of Ni", "note": "In r²SCAN, on the faces, the cell without the guest is magnetic, which may be an artefact.", "r²SCAN": -0.69, "PBEsol": -0.22, "RPBE": -0.3}, {"member": "Co in place of Ni", "note": "In r²SCAN, on the faces, the cell without the guest is magnetic, which may be an artefact.", "r²SCAN": -0.04, "PBEsol": 0.07, "RPBE": 0.05}, {"member": "Cu in place of Ni", "note": "In r²SCAN, on the faces, the cell without the guest is magnetic, which may be an artefact.", "r²SCAN": -0.5, "PBEsol": -0.5, "RPBE": -0.47}, {"member": "Zn in place of Ni", "note": "In r²SCAN, on the faces, the cell without the guest is magnetic, which may be an artefact.", "r²SCAN": -1.1, "PBEsol": -1.1, "RPBE": -1.02}, {"member": "Zr in place of Ni", "note": "In r²SCAN, on the faces, the cell without the guest is magnetic, which may be an artefact.", "r²SCAN": -0.67, "PBEsol": -0.58, "RPBE": -0.31}, {"member": "Mo in place of Ni", "note": "In r²SCAN, on the faces, the cell without the guest is magnetic, which may be an artefact.", "r²SCAN": 0.46, "PBEsol": 0.42, "RPBE": 0.35}, {"member": "Ru in place of Ni", "note": "In r²SCAN, on the faces, the cell without the guest is magnetic, which may be an artefact.", "r²SCAN": 0.15, "PBEsol": 0.14, "RPBE": 0.11}, {"member": "Ag in place of Ni", "note": "In r²SCAN, on the faces, the cell without the guest is magnetic, which may be an artefact.", "r²SCAN": -1.19, "PBEsol": -1.11, "RPBE": -1.12}, {"member": "Sn in place of Ni", "note": "In r²SCAN, on the faces, the cell without the guest is magnetic, which may be an artefact.", "r²SCAN": -2.93, "PBEsol": -2.71, "RPBE": -2.53}, {"member": "Ta in place of Ni", "note": "In r²SCAN, on the faces, the cell without the guest is magnetic, which may be an artefact.", "r²SCAN": 0.66, "PBEsol": 0.6, "RPBE": 0.63}, {"member": "W in place of Ni", "note": "In r²SCAN, on the faces, the cell without the guest is magnetic, which may be an artefact.", "r²SCAN": 0.59, "PBEsol": 0.53, "RPBE": 0.45}], "agreement": {"margin": 0.05, "PBEsol against r²SCAN": {"on_each_member's_sign": {"agree": 16, "disagree": 0, "too_close_to_tell": 2}, "on_each_pair's_order": {"agree": 146, "disagree": 1, "too_close_to_tell": 6}, "mean_difference": 0.0889, "mean_absolute_difference_as_percent_of_the_mean_size": 9.3, "mean_absolute_difference_in_changes_between_members_as_percent_of_their_mean_size": 10.5}, "RPBE against r²SCAN": {"on_each_member's_sign": {"agree": 16, "disagree": 1, "too_close_to_tell": 1}, "on_each_pair's_order": {"agree": 142, "disagree": 5, "too_close_to_tell": 6}, "mean_difference": 0.16, "mean_absolute_difference_as_percent_of_the_mean_size": 16.3, "mean_absolute_difference_in_changes_between_members_as_percent_of_their_mean_size": 14.2}}}]}